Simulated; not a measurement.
{"formula": "YSc3O6", "space_group": "P2_1/m", "property": "point defect", "of": {"defect": "Sc on Y's site"}, "method": {"name": "r²SCAN supercell at one k-point, searched from several starting structures in PBEsol, relaxed in VASP, given its energies by single points in our DFT code, corrected for its size, and set against HSE06's band edges", "program": "VASP 6.6.1 for the supercells' structures, with our DFT code for their energies, our DFT code for the band edges and the permittivity, and pydefect 0.10.1 for the correction", "known_error": "This sort of defect wasn't checked systematically, but donors' levels deeper than 0.1 eV were 0.4 eV from measured ones on average, and anion vacancies' 0.6 eV; formation energies were 0.5 eV off for Schottky and Frenkel pairs, nearly all in halides, and a like calculation of neutral oxygen vacancies was 0.8 eV off. All those tests but the oxygen vacancies' had VASP's energies for the supercells, and not our DFT code's. The cells weren't relaxed again in our DFT code, which would usually change the energies only slightly."}, "notes": ["Charges from +2 to −2 were calculated, in a supercell of 80 atoms whose images lie 10.2 Å apart. There, at one mean-value k-point, away from Γ, VASP relaxed 14 defect structures with PBEsol, and then, with r²SCAN, the best at each charge that the defect held. A relaxation stops, often at its first step in the second functional, once it is predicted to gain under 4 meV more in the first or 8 meV in the second, and that gain is counted. One that runs out of steps may have up to 50 meV left. The size correction (after Kumagai and Oba) uses a static permittivity of 18 to 22 by axis.", "Where Sc has a partly filled d or f shell, its levels are less sure, since r²SCAN misplaces such a shell.", "O₂ is taken as no richer than at 1000 K and 1 bar, and all else is at 0 K.", "The remaining notes are on the crystal's structure and ground state.", "The gap in r²SCAN is typically 20 to 30% too narrow, by our tests."], "caution": "Some of these results are doubtful; see the notes after them.", "structure": {"cell": {"a": 8.65, "b": 3.183, "c": 8.791, "beta": 108.04}, "sites": [["Y", "2e", 0.0567, 0.25, 0.1948], ["Sc", "2e", 0.1676, 0.25, 0.5907], ["Sc", "2e", 0.4519, 0.25, 0.3308], ["Sc", "2e", 0.677, 0.25, 0.0091], ["O", "2e", 0.1179, 0.25, 0.9559], ["O", "2e", 0.3975, 0.25, 0.5584], ["O", "2e", 0.465, 0.25, 0.102], ["O", "2e", 0.7219, 0.25, 0.7703], ["O", "2e", 0.7949, 0.25, 0.2573], ["O", "2e", 0.9243, 0.25, 0.5924]], "relaxed_in": "r²SCAN", "starting_structure": "a calculated one from the Alexandria database"}, "values": {"host_band_gap_eV": 4.27, "stable_charges": [0], "further_charges_may_be_stable": true, "transition_levels": [], "formation_energy_with_fermi_level_at_valence_band_top_eV": {"0": 0.58}, "formation_energy_with_fermi_level_in_mid_gap_eV": 0.58, "growth_for_these_energies": {"favours_the_defect": "most", "chemical_potentials_from_elements_at_0_K_eV": {"Sc": -7.99, "Y": -8.04}, "in_equilibrium_with": ["the phases into which the crystal would decompose, in its place", "solid Sc₂O₃ from the Materials Project"]}}, "ground_state": {"method": "r²SCAN", "program": "our DFT code", "energy_above_hull_meV_per_atom": 42, "magnetic_order": "none"}, "notes_on_the_results": {"notes": ["Aligned by the mean electrostatic potential, HSE06's valence-band top lies 0.70 eV below r²SCAN's, and its conduction-band bottom 0.37 eV above r²SCAN's, whose gap is 3.20 eV with the supercell's settings. Unless it is said below, a deep level stays put while those edges move, so its depth changes by that edge's shift.", "The formation energies and levels are from single points in our DFT code with r²SCAN, at the same k-point, on the structures that VASP relaxed: the perfect cell's and the defect's at charges of +2 and 0, and also as the trapped hole distorts it. The elements' energies are our DFT code's too, as the chemical potentials are. The structures, the spins, the orbitals that decide which states count and the relaxation that follows a capture are VASP's. So are r²SCAN's own gap and band edges above, and the energy by which the perfect crystal traps a carrier, which therefore compares only roughly with the energies here.", "The charges' crossing (+2/0) lies 0.32 eV above the valence-band top.", "At a charge of 0, it has 8 O at 2.12 to 2.49 Å, where Y had 8 O at 2.31 to 2.49 Å. At a charge of +2, it has 7 O at 2.10 to 2.31 Å, where Y had 8 O at 2.31 to 2.49 Å (of which 1 O is now 2.64 Å away), and lies 0.3 Å off the site, and 2 O atoms have moved 0.6 to 0.7 Å off their sites. At a charge of +1 the defect has the localised hole. It is shared by two O, which close from 2.65 to 2.29 Å and hold 46% and 30% of its orbital.", "These energies put the crystal 42 meV per atom above its competing phases of other formulas, so it is taken as level with them, which narrows the chemical potentials' range or fixes them.", "The following capture's numbers are only for information, and aren't settled, since the energy of one of its two charges isn't. At a charge of +1 the defect can capture an electron from the conduction-band bottom, which frees 3.81 eV. The atoms then move, by 1.9 amu^½ Å in mass-weighted distance, and give 1.20 eV to phonons, so the emission peaks at 2.61 eV. Of that relaxation, 0.31 eV is the correction for the cell's size, mostly for the ions' polarisation beyond it. The motion and its forces are only those within the cell. By the forces that set off that motion, the phonons' mean energy is 61 meV, and so the Huang–Rhys factor is 20. That makes the band 0.64 eV wide at half its height in the cold, and 0.70 eV at 300 K. The two states' parabolas cross 1.4 eV up, which is the classical barrier to capture without light. Any error in HSE06's gap passes into these energies.", "A hole traps itself beside it by 0.44 eV, and in the perfect crystal by 0.32 eV, both by VASP, so the defect hardly binds it, and the energy and levels at a charge of +1 aren't counted. Whether a charge more positive than 0 is stable isn't known, since that turns on an energy that this method can't give.", "These numbers aren't settled, and are only for information. With the Fermi level at the valence-band top, the formation energy came out at −0.06 eV at a charge of +2 and 0.12 eV at +1. A localised carrier's energy is from an orbital of the distorted cell without it, and moves with its band edge from r²SCAN to HSE06. Counted from the valence-band top, the runs put the level (+2/+1) at 0.18 eV and the level (+1/0) at 0.46 eV.", "An electron that might trap itself beside it wasn't sought. This Sc has no valence electron left to give once the defect's charge is 0, so at +2 the further holes are on the host's atoms, some of which may have formed a new bond. Only the nearest neighbours are listed, so longer bonds may be left out. HSE06 often makes so wide a gap too narrow, by a few tenths of an eV or, in the widest, by over 2 eV, so levels may lie further from one edge or both than is given, and one just inside the true gap may be missed. The edges' error also passes into the formation energies of charged states, and of those with a shallow or localised carrier."]}, "run_times": {"this_property": ["Our DFT code, r²SCAN single point, 5 runs: from 11 s (20 atoms, 48 k-points) to 82 s (80 atoms, 1 k-point) on 4 vCPUs (Intel Xeon), summing to 4.4 min.", "Our DFT code, HSE06 single point (20 atoms, 30 k-points): 38 s on 16 vCPUs (Intel Xeon).", "Our DFT code, r²SCAN single point with band energies (20 atoms, 84 k-points, bands at 4 k-points): 5 s on 16 vCPUs (AMD EPYC).", "Our DFT code, r²SCAN single point with band energies (20 atoms, 84 k-points, bands at 14 k-points): 69 s on 4 vCPUs (Intel Xeon).", "Our DFT code, r²SCAN DFPT Γ-point phonons, permittivity and Born charges with their ground state (20 atoms, 48 k-points, further k-points of its own for the field's response): 5 s on one H100 GPU.", "pydefect, finite-size charge corrections, 22 runs: 2 to 4 s each on 4 vCPUs, summing to 62 s.", "Its runs, timed or not, include those on the perfect crystal, and any on an element, but not those behind its hull of competing phases."]}}